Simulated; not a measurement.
{"material": "amorphous SiO₂/largely crystalline HfO₂ with an oxide layer of 50% Ca and 50% Sn", "family": "dipole layers between amorphous silica and largely crystalline hafnia", "design": {"dopant": "Sn", "codopant": "Ca", "share": 50}, "added_cations_1e14_per_cm2": {"Ca": 3.63, "Sn": 3.63}, "method": "Learned potentials made this structure. NEP89 quenched the two films, and PET-MAD relaxed them, and then, with every mass set to 25 u, melted the middle of the stack at 5000 K, held it at 3200 K for 4.5 ps, cooled it to 1400 K in 9 ps and then to 100 K, and relaxed it. r²SCAN at 500 eV (PAW, Γ point, dipole correction) then relaxed it for up to 12 steps, towards 0.12 eV/Å. Atoms tagged 0 stayed where the potentials put them, and those tagged 2 moved as one body. The undoped stacks' and crystalline oxides' values were calculated beforehand in the DFT code, with the same PAW files. A threshold shift is the vacuum step of a blank, which is the same stack with a layer of HfO₂, less this stack's.", "check_against_measurements": "This method missed its check: for six elements, differences between mean shifts were 0.32 V off, where 0.25 was allowed and predicting no change gives 0.44. That supports a large change's direction, and not its size. The other quantities are unchecked. No measured shift was compared for Ca. No measured shift was compared for Sn.", "limits": "There is no silicon channel, gate metal or fixed charge, and the layer was put at the interface by hand. The potentials have no explicit long-range electrostatics. PET-MAD's energies favour large dipoles more than r²SCAN's do, so it probably exaggerates differences between layers. The slab's free faces can set its gap. The melt's height is fixed by an assumed volume for each oxide, which the added thickness mostly repeats.", "note": "This is one small glass. Its step scatters from glass to glass by 0.6 to 1.2 V, depending on the layer, so only the mean of many is a prediction. A state's shares are as the DFT code divides it among the atoms, and another division would give other shares.", "zero_of_the_shifts": "The blank only adds HfO₂ to HfO₂, which should shift nothing, yet its vacuum step lies 0.26 ± 0.05 V from that of the stack with no layer, for an unknown cause. So the zero of these shifts is unsure by about that much, and those from the blank were mostly more negative than the measured ones.", "threshold_shift_of_all_cells_V": {"mean": -0.522, "standard_error": 0.074, "cells": 123, "mean_from_the_stack_with_no_layer": -0.273}, "r2SCAN": {"vacuum_step_hafnia_less_silica_eV": -1.017, "slab_gap_eV": 2.306, "highest_filled_state_shares": {"O": 0.95, "Si": 0.0, "Hf": 0.05, "Sn": 0.0, "Ca": 0.0}, "lowest_empty_state_shares": {"O": 0.56, "Si": 0.03, "Hf": 0.05, "Sn": 0.36, "Ca": 0.01}, "threshold_shift_V": -0.484, "largest_force_left_eV_per_angstrom": 0.102, "dopants": {"Ca": {"effective_coordination_number": 5.33, "oxygen_bond_angstrom": 2.352, "share_of_its_oxygens_on_Si": 0.38, "share_of_its_oxygens_on_Hf": 0.76}, "Sn": {"effective_coordination_number": 4.68, "oxygen_bond_angstrom": 2.001, "share_of_its_oxygens_on_Si": 0.65, "share_of_its_oxygens_on_Hf": 0.35}}, "Si_O_Si_bridges": 40, "oxygens_on_one_Si": 16, "O_O_bonds": 0}, "structure_from_the_learned_potentials": {"cell_angstrom": [10.5, 10.5, 29.0], "elements": "O Si O O O O Si O O O Si O O O Si O O Si O Si O Si O O O Si O Si Si O Si Si O O O O Si O O O O O Si O O O O O Si Si Si Si O O O O O O O O Si O O Si Si Si O O Si O Si O O Hf O Hf Hf Hf Hf O Hf O Hf Hf O O Hf O Hf O Hf O Hf O O Hf O O O Hf O Hf O O O O O O O O O O Hf O O O O O O O O O O O Hf Hf Hf O Hf O O Hf O O O O Hf O Hf O Hf O O O O O O O Sn O Sn O Sn O Ca O O O Ca Sn Ca O Ca O", "tags": "01010000100110100100010101110100001000111101111011010101101111101001001111221122122112121211222211111221222112212122211112221221111212111222212111111111111111111111", "positions_angstrom": [[2.121, 7.28, 5.218], [6.966, 8.264, 9.759], [10.264, 1.556, 7.953], [9.164, 6.589, 13.188], [2.691, 8.242, 7.707], [8.355, 8.876, 6.772], [4.831, 10.38, 6.102], [0.05, 10.174, 5.992], [10.183, 0.205, 11.114], [6.27, 8.581, 8.34], [0.687, 0.964, 6.729], [3.387, 7.278, 10.731], [1.135, 2.624, 10.114], [10.127, 7.461, 5.589], [1.913, 6.662, 11.072], [0.096, 8.623, 8.005], [5.405, 4.219, 6.368], [6.376, 5.436, 9.817], [1.073, 3.748, 7.558], [0.381, 2.865, 8.712], [3.674, 9.359, 5.523], [8.437, 3.216, 10.297], [3.021, 3.514, 5.695], [4.018, 9.898, 16.026], [0.8, 4.905, 5.234], [4.848, 6.22, 14.232], [4.472, 7.246, 13.022], [4.351, 3.11, 13.544], [0.868, 6.426, 5.802], [5.515, 5.713, 11.172], [1.425, 3.586, 5.982], [3.498, 0.993, 8.324], [4.831, 1.484, 5.627], [4.603, 10.494, 7.694], [0.487, 7.006, 14.984], [6.742, 6.724, 6.611], [9.913, 8.779, 6.542], [4.023, 2.496, 7.926], [3.58, 0.898, 9.946], [0.592, 2.068, 12.924], [8.114, 9.353, 10.099], [7.053, 3.997, 9.964], [6.857, 8.356, 6.854], [4.15, 7.002, 15.516], [1.88, 5.064, 11.05], [9.472, 3.62, 9.128], [7.448, 6.692, 9.715], [1.055, 6.288, 7.42], [0.68, 0.554, 12.368], [0.23, 6.387, 13.458], [1.317, 7.613, 8.31], [9.721, 7.399, 16.017], [0.813, 2.128, 5.579], [0.502, 4.793, 13.503], [2.126, 0.716, 7.472], [4.89, 0.313, 12.316], [3.716, 2.617, 12.107], [6.137, 9.443, 5.858], [8.072, 1.605, 10.37], [1.094, 7.317, 9.859], [4.794, 7.141, 11.459], [2.267, 0.282, 12.087], [0.132, 10.116, 13.572], [5.452, 5.758, 6.981], [8.568, 0.174, 10.961], [3.242, 7.932, 6.19], [4.287, 6.706, 6.374], [5.899, 8.281, 11.026], [4.372, 2.923, 6.383], [5.309, 5.519, 8.588], [3.635, 1.032, 11.571], [7.864, 10.386, 12.42], [8.304, 2.187, 18.853], [5.53, 8.455, 16.157], [2.589, 3.385, 21.761], [4.339, 4.799, 22.247], [4.351, 5.717, 18.487], [9.572, 3.461, 19.659], [4.339, 10.046, 22.26], [6.093, 5.911, 21.967], [6.268, 8.355, 19.559], [9.588, 3.381, 21.765], [0.839, 4.796, 22.247], [2.674, 8.389, 19.715], [2.718, 1.622, 17.524], [2.589, 0.659, 21.964], [9.563, 8.571, 19.624], [4.338, 8.672, 23.732], [0.799, 0.435, 18.26], [7.835, 3.423, 23.72], [4.366, 0.453, 18.352], [2.714, 7.044, 18.056], [9.59, 2.13, 23.349], [2.588, 8.633, 21.777], [4.336, 3.427, 23.718], [0.84, 10.044, 22.26], [7.81, 9.604, 20.172], [0.837, 7.302, 19.879], [0.764, 2.131, 19.354], [0.989, 5.865, 18.506], [0.101, 7.447, 17.378], [7.841, 4.797, 22.25], [0.839, 6.231, 23.778], [7.906, 4.593, 20.031], [4.34, 0.988, 23.777], [6.086, 3.386, 21.763], [6.087, 8.634, 21.777], [0.918, 4.577, 20.141], [5.817, 9.456, 17.908], [0.84, 0.986, 23.779], [0.842, 3.425, 23.718], [1.205, 10.317, 16.015], [2.589, 7.378, 23.356], [9.847, 1.472, 16.712], [7.845, 6.23, 23.78], [9.589, 0.654, 21.969], [6.091, 0.659, 21.966], [2.582, 4.542, 18.093], [4.51, 7.236, 19.832], [5.894, 2.585, 13.748], [0.86, 9.865, 20.111], [9.59, 5.909, 21.963], [9.587, 8.63, 21.776], [4.339, 6.232, 23.776], [7.674, 5.507, 17.889], [7.838, 10.044, 22.262], [6.09, 2.134, 23.348], [9.095, 3.715, 11.7], [2.594, 3.174, 19.618], [6.002, 6.994, 17.604], [8.539, 6.336, 16.157], [2.59, 2.135, 23.346], [4.099, 1.88, 19.708], [2.588, 5.911, 21.962], [4.4, 9.76, 20.077], [6.301, 9.376, 14.579], [7.765, 2.023, 16.931], [7.84, 0.985, 23.782], [9.591, 7.377, 23.356], [0.839, 8.672, 23.732], [6.091, 7.38, 23.358], [4.158, 4.564, 20.123], [7.834, 8.671, 23.734], [7.792, 3.87, 16.416], [4.324, 4.712, 13.862], [1.272, 7.181, 12.482], [8.041, 7.242, 19.137], [2.542, 9.708, 18.219], [6.43, 0.642, 13.592], [9.744, 4.856, 18.168], [0.645, 3.697, 11.798], [3.379, 2.448, 14.677], [9.751, 0.129, 15.252], [9.699, 9.815, 18.126], [7.624, 8.088, 13.253], [7.906, 1.059, 15.002], [5.891, 1.568, 17.552], [6.436, 6.343, 14.425], [2.192, 8.176, 16.186], [2.798, 0.941, 15.682], [8.147, 4.786, 14.33], [9.038, 8.773, 15.462], [6.14, 2.937, 19.616], [5.917, 4.558, 18.091]]}, "structure_after_r2SCAN": {"cell_angstrom": [10.5, 10.5, 29.0], "elements": "O Si O O O O Si O O O Si O O O Si O O Si O Si O Si O O O Si O Si Si O Si Si O O O O Si O O O O O Si O O O O O Si Si Si Si O O O O O O O O Si O O Si Si Si O O Si O Si O O Hf O Hf Hf Hf Hf O Hf O Hf Hf O O Hf O Hf O Hf O Hf O O Hf O O O Hf O Hf O O O O O O O O O O Hf O O O O O O O O O O O Hf Hf Hf O Hf O O Hf O O O O Hf O Hf O Hf O O O O O O O Sn O Sn O Sn O Ca O O O Ca Sn Ca O Ca O", "tags": "01010000100110100100010101110100001000111101111011010101101111101001001111221122122112121211222211111221222112212122211112221221111212111222212111111111111111111111", "positions_angstrom": [[2.121, 7.28, 5.218], [6.978, 8.246, 9.743], [10.264, 1.556, 7.953], [9.25, 6.524, 13.084], [2.691, 8.242, 7.707], [8.355, 8.876, 6.772], [4.831, 10.38, 6.102], [0.05, 10.174, 5.992], [10.208, 0.199, 11.005], [6.27, 8.581, 8.34], [0.687, 0.964, 6.729], [3.427, 7.202, 10.67], [1.142, 2.584, 10.097], [10.127, 7.461, 5.589], [1.948, 6.612, 11.024], [0.096, 8.623, 8.005], [5.405, 4.219, 6.368], [6.389, 5.425, 9.804], [1.073, 3.748, 7.558], [0.381, 2.865, 8.712], [3.674, 9.359, 5.523], [8.447, 3.2, 10.266], [3.021, 3.514, 5.695], [4.138, 9.786, 15.88], [0.8, 4.905, 5.234], [4.92, 6.149, 14.158], [4.45, 7.196, 12.997], [4.426, 3.043, 13.47], [0.868, 6.426, 5.802], [5.558, 5.695, 11.174], [1.425, 3.586, 5.982], [3.498, 0.993, 8.324], [4.831, 1.484, 5.627], [4.603, 10.494, 7.694], [0.557, 6.95, 14.918], [6.742, 6.724, 6.611], [9.913, 8.779, 6.542], [4.023, 2.496, 7.926], [3.584, 0.855, 9.933], [0.606, 1.994, 12.889], [8.144, 9.323, 10.038], [7.068, 3.988, 9.943], [6.857, 8.356, 6.854], [4.257, 6.867, 15.488], [1.851, 5.018, 10.978], [9.493, 3.646, 9.122], [7.464, 6.677, 9.693], [1.055, 6.288, 7.42], [0.68, 0.491, 12.291], [0.303, 6.328, 13.403], [1.317, 7.613, 8.31], [9.796, 7.318, 15.955], [0.813, 2.128, 5.579], [0.562, 4.73, 13.477], [2.126, 0.716, 7.472], [4.885, 0.25, 12.31], [3.73, 2.566, 12.058], [6.137, 9.443, 5.858], [8.092, 1.591, 10.267], [1.108, 7.322, 9.858], [4.812, 7.115, 11.442], [2.273, 0.221, 12.054], [0.078, 10.012, 13.431], [5.452, 5.758, 6.981], [8.593, 0.167, 10.867], [3.242, 7.932, 6.19], [4.287, 6.706, 6.374], [5.918, 8.259, 11.013], [4.372, 2.923, 6.383], [5.309, 5.519, 8.588], [3.643, 0.975, 11.553], [7.88, 10.39, 12.312], [8.427, 2.082, 18.722], [5.667, 8.341, 16.042], [2.74, 3.266, 21.617], [4.49, 4.68, 22.102], [4.479, 5.609, 18.342], [9.72, 3.339, 19.519], [4.49, 9.927, 22.116], [6.244, 5.792, 21.822], [6.405, 8.248, 19.427], [9.739, 3.262, 21.621], [0.99, 4.677, 22.102], [2.808, 8.27, 19.577], [2.813, 1.491, 17.368], [2.74, 0.54, 21.82], [9.706, 8.464, 19.47], [4.489, 8.553, 23.588], [0.938, 0.336, 18.129], [7.986, 3.304, 23.575], [4.485, 0.338, 18.196], [2.825, 6.932, 17.941], [9.741, 2.011, 23.204], [2.739, 8.514, 21.632], [4.486, 3.308, 23.573], [0.991, 9.925, 22.116], [7.954, 9.491, 20.019], [0.973, 7.179, 19.77], [0.904, 2.022, 19.225], [1.113, 5.749, 18.389], [0.178, 7.353, 17.314], [7.992, 4.678, 22.106], [0.99, 6.112, 23.633], [8.057, 4.482, 19.886], [4.49, 0.869, 23.633], [6.237, 3.267, 21.618], [6.238, 8.515, 21.633], [1.057, 4.459, 20.002], [5.941, 9.345, 17.762], [0.991, 0.867, 23.634], [0.993, 3.306, 23.573], [1.312, 10.191, 15.828], [2.74, 7.258, 23.212], [9.981, 1.396, 16.58], [7.996, 6.111, 23.636], [9.74, 0.534, 21.825], [6.242, 0.54, 21.822], [2.713, 4.431, 17.955], [4.645, 7.118, 19.694], [5.974, 2.523, 13.622], [1.0, 9.755, 19.96], [9.741, 5.79, 21.818], [9.738, 8.511, 21.631], [4.49, 6.113, 23.632], [7.804, 5.391, 17.801], [7.989, 9.925, 22.118], [6.24, 2.015, 23.203], [9.103, 3.649, 11.686], [2.736, 3.072, 19.484], [6.152, 6.886, 17.493], [8.638, 6.229, 16.048], [2.741, 2.016, 23.202], [4.219, 1.759, 19.545], [2.739, 5.792, 21.817], [4.544, 9.642, 19.921], [6.39, 9.284, 14.452], [7.878, 1.929, 16.809], [7.99, 0.866, 23.638], [9.742, 7.258, 23.212], [0.99, 8.553, 23.588], [6.242, 7.261, 23.214], [4.296, 4.445, 19.975], [7.985, 8.552, 23.589], [7.904, 3.767, 16.29], [4.412, 4.643, 13.786], [1.364, 7.12, 12.457], [8.186, 7.133, 19.012], [2.662, 9.577, 18.063], [6.472, 0.574, 13.533], [9.887, 4.722, 18.024], [0.659, 3.635, 11.782], [3.495, 2.372, 14.625], [9.833, 0.02, 15.171], [9.832, 9.729, 17.975], [7.764, 8.066, 13.144], [7.988, 0.959, 14.906], [6.005, 1.453, 17.399], [6.509, 6.333, 14.302], [2.302, 8.073, 16.088], [2.901, 0.815, 15.531], [8.21, 4.72, 14.233], [9.092, 8.68, 15.4], [6.267, 2.813, 19.484], [6.05, 4.444, 17.976]]}, "run_times": ["melt and quench of 2 cells with the learned potential PET-MAD, 64 runs (164 atoms): 2,916 to 5,098 s each on 4 vCPUs (AMD EPYC, Intel Xeon).", "r²SCAN relaxation, 128 runs (164 atoms): 119 to 1,020 s each on 16 vCPUs (AMD EPYC, Intel Xeon).", "HSE06 single point, 2 runs (164 atoms): 821 to 843 s each on 16 vCPUs (Intel Xeon)."]}